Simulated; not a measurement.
{"formula": "YZn12", "space_group": "I4/mmm", "property": "surface energy and work function", "of": {"face": "(1 1 0)", "termination": "half a plane of Zn, with 2 Zn at 0.90 Å and 2 Zn at 1.74 Å beneath it as cut"}, "method": {"name": "r²SCAN on a slab", "program": "dft", "known_error": "In our r²SCAN tests, work functions were 0.2 eV too low on average and up to 0.7 (37 faces of 16 crystals), and five elements' mean surface energies within 21% of measurement; compounds' are untested."}, "notes": ["The surface stress is rough: in our test on one face of a metal, it went from 0.8 to 1.9 N/m with the mesh and the thickness.", "The cut leaves half of one plane on each side, and a face that ends in a whole plane can have very different values.", "The cut breaks 56.8 Zn–Zn (2.54 to 3.13 Å) and 6.3 Y–Zn (3.35 Å) bonds per nm², for the two new faces together.", "The slab is bare and stoichiometric. A learned potential (PET-OMat) chose its cut and starting positions, from which r²SCAN relaxed it. A reconstruction may have been missed, and no other thickness was tried."], "values": {"surface_energy_J_per_m2": 1.32, "work_function_eV": 4.49, "tensile_surface_stress_averaged_over_directions_N_per_m": 2.0, "outer_atoms_move_out_from_slab_middle_A": {"Zn": -0.05}}, "structure": {"cell": {"a": 8.755, "c": 5.123}, "sites": [["Y", "2a", 0, 0, 0], ["Zn", "8f", 0.25, 0.25, 0.25], ["Zn", "8i", 0.3548, 0, 0], ["Zn", "8j", 0.2817, 0.5, 0]], "relaxed_in": "r²SCAN", "starting_structure": "a measured one from the Crystallography Open Database", "slab": {"atoms": 52, "thickness_A": 12.4, "surface_cell": {"a": 5.12, "b": 12.38, "gamma": 90.0}}}, "ground_state": {"method": "r²SCAN", "program": "dft", "energy_above_hull_meV_per_atom": 0, "magnetic_order": "none"}, "notes_on_the_results": {"notes": ["Another cut of this face gives 1.34 J/m², as the mean of its two sides.", "Another cut of this face gives 1.29 J/m², as the mean of its two sides."]}, "run_times": {"this_property": ["The learned potential PET-OMat, first guess at the structure, which DFT may not use (13 atoms): 8 s on 4 vCPUs (Intel Xeon).", "The learned potential PET-OMat, screening and relaxations of candidate slabs, 3 runs (at most 112 atoms): from 1.8 min (1 face) to 7.2 min (12 faces) on 16 vCPUs (AMD EPYC), summing to 11 min.", "r²SCAN relaxation in a fixed cell, 8 runs (cell with vacuum): from 55 s (52 atoms, 24 k-points, 4 steps) to 4.8 min (78 atoms, 18 k-points, 5 steps) on 16 vCPUs, summing to 17 min.", "r²SCAN single point, 15 runs: from 15 s (13 atoms, 11×11×11 k-mesh) to 5.5 min (78 atoms, 45 k-points, cell with vacuum) on 16 vCPUs (AMD EPYC), summing to 25 min.", "Together these used 14 vCPU-hours.", "These runs were for 8 cuts of its faces together."]}}